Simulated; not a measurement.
{"formula": "LiTaO3", "space_group": "R3c", "property": "an insulator's quasiparticle gap, as photoemission measures it", "method": {"name": "G₀W₀, starting from the crystal as relaxed in r²SCAN", "program": "dft", "settings": {"start": "r²SCAN"}, "as_run": ["G₀W₀ from r²SCAN, by the DFT code, on the structure that r²SCAN relaxed in the DFT code, with the screening's full dependence on frequency and without spin–orbit coupling or phonons."], "by_quantity": ["band gap, least direct gap: G₀W₀ from r²SCAN"], "in_general": "One step of many-body perturbation theory corrects a starting functional's band edges for screened exchange and correlation. Excitons, phonons and spin–orbit coupling, which usually lower absorption edges, are left out. Started from r²SCAN it averaged 0.1 eV above 24 simple solids' measured gaps, and started from HSE06 0.3, scattering by 0.2. From r²SCAN, shallow filled d levels left gaps too narrow, by 1.4 eV in CuCl and 0.5 in ZnO, probably partly because our basis is incomplete. The DFT code calculates the quasiparticle levels. Our own scripts extrapolate them in plane waves and k-points, interpolate the corrections onto the crystal's denser bands, and for heavy atoms may estimate spin–orbit coupling from its effect in r²SCAN."}, "notes": ["G₀W₀ from r²SCAN, by the DFT code, on the structure that r²SCAN relaxed in the DFT code, with the screening's full dependence on frequency and without spin–orbit coupling or phonons."], "caution": "Some of these results are doubtful; see the notes after them.", "structure": {"cell": {"a": 5.136, "c": 13.8}, "sites": [["Li", "6a", 0, 0, 0], ["Ta", "6a", 0, 0, 0.2168], ["O", "18b", 0.0471, 0.3437, 0.2856]], "relaxed_in": "r²SCAN", "starting_structure": "a measured one from the Crystallography Open Database"}, "values": {"band_gap_by_G₀W₀_from_r²SCAN_in_eV": 5.89, "least_direct_gap_by_G₀W₀_from_r²SCAN_in_eV": 5.92, "excess_of_the_least_direct_gap_over_the_band_gap_by_G₀W₀_from_r²SCAN_in_eV": 0.03}, "notes_on_the_results": {"notes": ["Band gap by G₀W₀: 5.89 eV, indirect, from a point near k = (0.01, 0.03, 0.47) to Γ. At their nearest, the two edges' k-points lie 0.22 Å⁻¹ apart. The least direct gap is 5.92 eV, at Γ. Here k is in the reciprocal axes of the conventional cell.", "In r²SCAN, G₀W₀'s two edge states lie 4.36 eV apart. With bare exact exchange in place of r²SCAN's exchange and correlation they would lie 14.7 eV apart, so screening takes back 8.8 eV. The quasiparticles' weights Z are 0.76 at the top and 0.81 at the bottom.", "Convergence: 64 k-points, with the screening and the empty bands cut off at 100 eV, give an unconverged 5.59 eV. Extrapolating the mesh, from 27 and 64 points, changes that by 0.00 eV. Extrapolating the basis, by runs with harder PAW files and cutoffs of up to 400 eV on a coarser mesh, and by a remainder that is fitted to higher cutoffs in small cells, changes it by +0.30 eV. An edge lies between the mesh's points, where the correction is interpolated. The numerical error is about ±0.06 eV, mostly from the basis.", "Spin–orbit coupling narrows r²SCAN's gap by 0.12 eV, and with its effect on each edge G₀W₀ would give about 5.77 eV."], "on_the_method": {"caveats": ["An edge lies between the mesh's points, where the correction is interpolated. The numerical error is about ±0.06 eV, mostly from the basis."], "uncertainty_of_the_calculation": {"band gap": "0.06 eV"}}}, "run_times": {"this_calculation": ["G₀W₀@r²SCAN quasiparticle energies with their ground state, 5 runs (10 atoms): from 4 s (4 k-points, 273 bands, 100 eV screening cutoff) to 29 s (4×4×4 k-mesh, 273 bands, 100 eV screening cutoff) on 4 vCPUs (AMD EPYC), summing to 64 s.", "G₀W₀@r²SCAN quasiparticle energies with their ground state (10 atoms, 4 k-points, 1,957 bands, 400 eV screening cutoff): 10 s on 16 vCPUs (AMD EPYC).", "r²SCAN single point with band energies, 2 runs (10 atoms, 108 k-points): 4 s (bands at 5 k-points) and 7 s (bands at 3 k-points) on 4 vCPUs.", "r²SCAN+SOC single point with band energies (10 atoms, 108 k-points, with a search for the band edges over many further k-points): 12 s on 16 vCPUs (AMD EPYC).", "Together these used 11 vCPU-minutes."]}}